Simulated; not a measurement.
{"title": "Infrared bands of the groups that end hydroxylated α-Al₂O₃(0001), with 15.3 bridging OH per nm²", "sort": "a face's ending", "surface": "hydroxylated α-Al₂O₃(0001), with 15.3 bridging OH per nm²", "series": [{"series": "faces that are ended with OH", "what_changes": "the surface", "here": "hydroxylated α-Al₂O₃(0001), with 15.3 bridging OH per nm²"}], "method": {"structures": "The slab was cut from the bulk crystal, with 4 Al–O₃–Al layers, of which the lowest is held. Each outer Al was replaced by three H. Its back is bare and relaxed. r²SCAN+rVV10 in our DFT code relaxed the slab. The periodic cell is 12.58 by 12.58 Å at 120°, with about 10 Å of vacuum along z. For this record each method relaxed all but the 35 held atoms again, in that same cell, by our quasi-Newton optimiser on VASP's forces, to 0.015 eV/Å unless a doubt says otherwise.", "dft": "Plane-wave PAW DFT in VASP 6.6.1, with a cutoff of 520 eV, the Γ point alone, Gaussian smearing of 0.01 eV, a dipole correction, and no spin unless a note says so. A value is r²SCAN+rVV10's unless it names another method.", "vibrations": "Each method's force constants are from central differences of its forces, at ±0.03 Å, or ±0.015 Å for an H on C, N, O, F or another H. Only the atoms whose positions are listed move: the top's ending groups, and usually the atoms that hold them. The others are held in place, and atoms that a translation of the slab relates share their constants.", "bands": "A band gathers nearby modes with one assignment, and gives their summed intensity and their mean wavenumber, weighted by the intensities of r²SCAN+rVV10's modes. Another method's modes, and those with every moving H replaced by D, are matched by overlap, and left out where that is poor. Modes under 300 cm⁻¹ aren't given, nor the slab's own, nor most that are dark because like groups move out of phase. A band's coupling is the kinetic energy that the held neighbours would have as free masses, as a share of its own. It's stated from 4%, where the band is less sure, and the band is left out from 8%, or from 30% for a ligand's own motion. Some that are given still lie among the slab's own phonons, and would mix with them.", "assignments": "Our code makes the assignments, by each bond's share of the potential energy and the bends' kinetic energies. Shares are rough for bends, and for bonds in a ring or a bridge, so a name with a share under half is unsure too. “On” lists a group's bonded neighbours, and a dash says nothing of a bond's order. Symmetric and antisymmetric compare a bridge's bonds to like atoms, and otherwise the like bonds of the atom that is named first. A skeletal bend changes the directions of the named atom's bonds to heavy atoms. Its share is scaled down above 1100 cm⁻¹, where such motion is mostly recoil. A group is called hydrogen-bonded if its H points towards a C, N, O or F within 2.2 Å, and weakly so within 2.6 Å. Those limits are 2.3 and 2.9 Å for a heavier chalcogen or halogen, and 1.8 and 2.05 Å for a hydride. A force constant is the Cartesian one between the bond's two atoms, along the bond, and not a valence one.", "intensities": "An intensity is the usual double-harmonic one, per mole of cells, for only the named directions of the field. The normal one is from the slope of the whole cell's dipole, so it includes the slab's screening, and is that for a field in the vacuum. The in-plane one sums both directions, from PBEsol's Born charges by perturbation theory, with no dipole correction. These are rough on so few k-points, and what their sum misses zero by is taken off the slab's own heavy atoms. ", "anharmonicity": "“With anharmonicity” is an estimate for stretches of H, which takes each bond as a Morse oscillator whose exponent is from DFT's forces at ±0.06 Å, with one exponent for all of a carbon's H. It's rough for hydrogen-bonded groups."}, "known_errors": ["Against 27 measured bands of groups on oxides and nitrides, mostly as powders or films, r²SCAN+rVV10's wavenumbers (with anharmonicity for stretches of H, and otherwise harmonic) are a median 1.5% off, or 27 cm⁻¹, with 11 too high. 25 are within 6%, and the worst is 9% off. Of 24 differences of 20 cm⁻¹ or more between like bands, 19 have the right sign, and their median error is 60%. 2 more measured bands couldn't be matched with a calculated one. 1 hadn't finished, and couldn't turn the verdict. That missed our marks, which were a median of 2.5%, nine in ten within 6%, four signs in five, and differences to 50%.", "Intensities weren't checked on surfaces. In 21 measured bands of 8 small gases, r²SCAN+rVV10's are a median 18% off, and lie between 0.7 and 1.6 times the measured ones, which are themselves unsure by 10 to 20%.", "On 10 structures, letting one more shell of atoms move moved the bands above 1200 cm⁻¹ by a median of under 0.1% (at most 0.9%), and moved or split the lower ones by a median 0.7% (at most 7.4%). The former's intensities of over 10 km/mol changed by a median of under 1% (at most 87%).", "On 10 structures, a cutoff of 800 eV with finer grids (or on a metal a finer k-mesh and semicore shells) moved the bands above 1200 cm⁻¹ by a median 0.4% (at most 0.9%), and moved or split the lower ones by a median 0.2% (at most 2.1%). The former's intensities of over 10 km/mol changed by a median 3% (at most 25%).", "Wavenumbers are unscaled, and are for this one structure at rest, with its periodic images moving in phase. Overtones, Fermi resonances, line widths, temperature, other conformers and sites, and coupling to groups that are held are all left out."], "on_this_surface": {"moving_atoms": "H₂₁O₂₁", "modes_given": "47 of 126", "bands": [{"assignment": "O–H stretch of OH on two Al", "at": "O120 O121 O122 O123 O124 O125 O126", "modes": 7, "harmonic_per_cm": {"r²SCAN+rVV10": 3865, "rev-vdW-DF2": 3733, "PBEsol": 3758}, "with_anharmonicity_per_cm": 3678, "harmonic_with_D_per_cm": 2814, "normal_intensity_km_per_mol": {"r²SCAN+rVV10": 92, "rev-vdW-DF2": 76, "PBEsol": 86}, "in_plane_intensity_km_per_mol": {"PBEsol": 28}, "bond_Å": {"r²SCAN+rVV10": 0.957, "rev-vdW-DF2": 0.968, "PBEsol": 0.968}, "force_constant_eV_per_Å2": 51.1}, {"assignment": "O–H stretch of OH on two Al", "at": "O113 O114 O115 O116 O117 O118 O119", "modes": 7, "harmonic_per_cm": {"r²SCAN+rVV10": 3808, "rev-vdW-DF2": 3672, "PBEsol": 3675}, "with_anharmonicity_per_cm": 3620, "harmonic_with_D_per_cm": 2770, "normal_intensity_km_per_mol": {"r²SCAN+rVV10": 49, "rev-vdW-DF2": 42, "PBEsol": 47}, "in_plane_intensity_km_per_mol": {"PBEsol": 180}, "bond_Å": {"r²SCAN+rVV10": 0.961, "rev-vdW-DF2": 0.972, "PBEsol": 0.973}, "force_constant_eV_per_Å2": 49.2}, {"assignment": "O–H stretch of hydrogen-bonded OH on two Al", "at": "O127 O128 O129 O130 O131 O132 O133", "modes": 7, "harmonic_per_cm": {"r²SCAN+rVV10": 3577, "rev-vdW-DF2": 3420, "PBEsol": 3394}, "range_per_cm": [3577, 3590], "with_anharmonicity_per_cm": 3369, "harmonic_with_D_per_cm": 2604, "normal_intensity_km_per_mol": {"r²SCAN+rVV10": 2.4, "rev-vdW-DF2": 1.9, "PBEsol": 1.9}, "in_plane_intensity_km_per_mol": {"PBEsol": 4900}, "bond_Å": {"r²SCAN+rVV10": 0.973, "rev-vdW-DF2": 0.986, "PBEsol": 0.989}, "force_constant_eV_per_Å2": 43.8, "hydrogen_bond": "2.08 Å from H to O"}, {"assignment": "bend of OH on two Al", "at": "O113 O114 O115 O116 O117 O118 O119 O127 O128 O129 O130 O131 O132 O133", "modes": 21, "harmonic_per_cm": {"r²SCAN+rVV10": 928, "rev-vdW-DF2": 911, "PBEsol": 905}, "range_per_cm": [891, 987], "by_field_per_cm": {"normal": 949, "in_plane": 926}, "harmonic_with_D_per_cm": 705, "normal_intensity_km_per_mol": {"r²SCAN+rVV10": 240, "rev-vdW-DF2": 200, "PBEsol": 210}, "in_plane_intensity_km_per_mol": {"PBEsol": 2000}}, {"assignment": "bend of OH on two Al", "at": "O113 O114 O115 O116 O117 O118 O119 O120 O121 O122 O123 O124 O125 O126", "modes": 5, "harmonic_per_cm": {"r²SCAN+rVV10": 726, "rev-vdW-DF2": 711, "PBEsol": 699}, "range_per_cm": [726, 769], "normal_intensity_km_per_mol": {"r²SCAN+rVV10": 3.0, "rev-vdW-DF2": 4.9, "PBEsol": 13}, "in_plane_intensity_km_per_mol": {"PBEsol": 2900}}], "strongest_left_out_for_their_coupling": ["bend of OH on two Al", "Al–O stretch of OH on two Al", "skeletal bend at OH on two Al", "symmetric Al–O stretch of OH on two Al", "antisymmetric Al–O stretch of OH on two Al"], "agreement": "rev-vdW-DF2's wavenumbers lie a mean 3.1% below r²SCAN+rVV10's, and it agrees on the order of 1 of 1 pair of bands 20 to 200 cm⁻¹ apart. PBEsol's wavenumbers lie a mean 3.5% below r²SCAN+rVV10's, and it agrees on the order of 1 of 1 pair of bands 20 to 200 cm⁻¹ apart.", "positions_Å": "O113 2.45 2.00 11.35; O114 -4.74 -4.23 11.35; O115 13.23 11.33 11.35; O116 6.04 5.11 11.36; O117 -1.14 -1.11 11.36; O118 16.82 14.44 11.35; O119 9.63 8.22 11.35; O120 1.52 -0.46 11.31; O121 -5.67 -6.68 11.31; O122 12.30 8.88 11.31; O123 5.11 2.66 11.31; O124 -2.07 -3.57 11.31; O125 15.89 11.99 11.31; O126 8.71 5.77 11.31; O127 4.07 -0.01 11.37; O128 -3.12 -6.24 11.37; O129 14.85 9.32 11.37; O130 7.66 3.10 11.37; O131 0.48 -3.13 11.37; O132 18.44 12.43 11.37; O133 11.25 6.21 11.37; H134 2.85 1.71 12.18; H135 -4.34 -4.51 12.18; H136 13.63 11.04 12.18; H137 6.44 4.82 12.18; H138 -0.74 -1.40 12.18; H139 17.22 14.16 12.18; H140 10.04 7.93 12.18; H141 -5.50 -6.42 12.22; H142 12.47 9.14 12.22; H143 5.28 2.92 12.22; H144 -1.91 -3.31 12.22; H145 16.06 12.25 12.22; H146 8.87 6.03 12.22; H147 1.69 -0.20 12.22; H148 19.19 13.05 11.39; H149 12.01 6.82 11.39; H150 4.82 0.60 11.39; H151 -2.36 -5.62 11.39; H152 15.60 9.94 11.39; H153 8.42 3.71 11.39; H154 1.23 -2.51 11.39"}, "run_times": ["r²SCAN+rVV10 relaxation in VASP, after a rough warm-up in PBEsol (154 atoms): 4,142 s on 32 vCPUs (AMD EPYC).", "r²SCAN+rVV10 force constants and dipole derivatives by finite differences in VASP, after a rough warm-up in PBEsol, 3 runs (154 atoms): 2,923 to 4,926 s each on 32 vCPUs (AMD EPYC, Intel Xeon).", "rev-vdW-DF2 relaxation in VASP, after a rough warm-up in PBEsol (154 atoms): 2,362 s on 16 vCPUs (Intel Xeon).", "rev-vdW-DF2 force constants and dipole derivatives by finite differences in VASP, after a rough warm-up in PBEsol, 3 runs (154 atoms): 1,464 to 1,923 s each on 16 vCPUs (AMD EPYC).", "PBEsol relaxation in VASP, after a rough warm-up in PBEsol (154 atoms): 1,504 s on 16 vCPUs (AMD EPYC).", "PBEsol force constants and dipole derivatives by finite differences in VASP, after a rough warm-up in PBEsol, 3 runs (154 atoms): 896 to 1,291 s each on 16 vCPUs (AMD EPYC).", "PBEsol Born charges by perturbation theory in VASP, after a rough warm-up in PBEsol (154 atoms): 6,506 s on 16 vCPUs (AMD EPYC)."]}